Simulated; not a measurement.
{"formula": "Rh4ZnAl5", "space_group": "P4/mmm", "property": "electric field gradients and quadrupole couplings", "method": {"name": "r²SCAN", "program": "dft", "known_error": "In our tests on 74 crystals, 83 quadrupole couplings of various elements lay typically 10% from the measured ones, and within 25% four times in five, though small ones can be far off."}, "notes": ["The gradients are for atoms at rest. Vzz is the tensor's principal value of largest size. A coupling is the size of eQVzz/h, for the isotope's tabulated quadrupole moment Q (Stone, IAEA, INDC(NDS)-0833, 2021). A site's number counts its element's sites in the structure's order."], "caution": "Some of these results are doubtful; see the notes after them.", "structure": {"cell": {"a": 2.998, "c": 15.014}, "sites": [["Rh", "2g", 0, 0, 0.2003], ["Rh", "2g", 0, 0, 0.4009], ["Zn", "1a", 0, 0, 0], ["Al", "1d", 0.5, 0.5, 0.5], ["Al", "2h", 0.5, 0.5, 0.1067], ["Al", "2h", 0.5, 0.5, 0.302]], "relaxed_in": "r²SCAN", "starting_structure": "a calculated one from the Alexandria database"}, "values": {"sites": {"Rh1": {"Vzz_1e21_V_per_m2": 0.34, "asymmetry": 0.0}, "Rh2": {"Vzz_1e21_V_per_m2": -0.99, "asymmetry": 0.0}, "Zn": {"Vzz_1e21_V_per_m2": -0.46, "asymmetry": 0.0, "isotope": "67Zn", "quadrupole_coupling_size_MHz": 1.35, "highest_NQR_line_MHz": 0.404}, "Al1": {"Vzz_1e21_V_per_m2": -0.04, "asymmetry": 0.0, "Vzz_axis": "along c", "isotope": "27Al", "quadrupole_coupling_size_MHz": 0.153, "highest_NQR_line_MHz": 0.046}, "Al2": {"Vzz_1e21_V_per_m2": 0.24, "asymmetry": 0.0, "Vzz_axis": "along c", "isotope": "27Al", "quadrupole_coupling_size_MHz": 0.864, "highest_NQR_line_MHz": 0.259}, "Al3": {"Vzz_1e21_V_per_m2": -0.11, "asymmetry": 0.0, "Vzz_axis": "along c", "isotope": "27Al", "quadrupole_coupling_size_MHz": 0.387, "highest_NQR_line_MHz": 0.116}}}, "ground_state": {"method": "r²SCAN", "program": "dft", "energy_above_hull_meV_per_atom": 51, "magnetic_order": "none"}, "notes_on_the_results": {"notes": ["At Al1, a coarser mesh of k-points changes the gradient by 14%.", "At Al3, a coarser mesh of k-points changes the gradient by 7%.", "By Löwdin's projections, Al1's p orbital along the axis of Vzz holds 0.73 electrons, and the two across it 0.72 each on average; Al2's p orbital along the axis of Vzz holds 0.86 electrons, and the two across it 0.82 each on average; Al3's p orbital along the axis of Vzz holds 0.73 electrons, and the two across it 0.72 each on average. These counts move charge from anions to cations, so they compare only between sites with like neighbours, and to about 0.03 electron. In our tests an imbalance of under 0.2 electron followed the gradient poorly.", "At Rh1, Rh2 and Zn, a coarser mesh of k-points may change the gradient by up to a quarter, or by 0.04 × 10²¹ V/m² where it is small."]}, "run_times": {"this_property": ["r²SCAN single point with electric field gradients (10 atoms, 2,888 k-points): 19 s on 16 vCPUs (Intel Xeon).", "r²SCAN single point with electric field gradients (10 atoms, 1,350 k-points): 33 s on 4 vCPUs (Intel Xeon).", "r²SCAN single point (10 atoms, 676 k-points): 25 s on 4 vCPUs (Intel Xeon).", "Together these used 8.9 vCPU-minutes."]}}